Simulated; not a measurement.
{"formula": "Ba3Sr4Ca3", "space_group": "Pm", "property": "electric field gradients and quadrupole couplings", "method": {"name": "r²SCAN", "program": "dft", "known_error": "In our tests on 74 crystals, none a known magnet or with a U, 83 quadrupole couplings lay typically 10% from the measured ones, but small ones can be far off, and in four salts with nearly degenerate d orbitals Fe's Mössbauer splittings were mostly 1.6 to 3 times too large."}, "notes": ["The gradients are for atoms at rest. Vzz is the tensor's principal value of largest size. A coupling is the size of eQVzz/h, for the isotope's tabulated quadrupole moment Q (Stone, IAEA, INDC(NDS)-0833, 2021). A site's number counts its element's sites in the structure's order.", "The gradients are those of the magnetic state, whose order, uneven filling of the orbitals or slight distortion can give a site a gradient or an asymmetry that the structure's symmetry forbids. Where it makes a site's atoms differ, the largest is given. An NQR line leaves out the hyperfine field of that order, which would split it."], "caution": "Some of these results are doubtful; see the notes after them.", "structure": {"cell": {"a": 10.872, "b": 4.245, "c": 12.408, "beta": 99.96}, "sites": [["Ba", "1a", 0, 0, 0], ["Ba", "1a", 0.4262, 0, 0.5843], ["Ba", "1b", 0.1018, 0.5, 0.3402], ["Sr", "1a", 0.0702, 0, 0.6515], ["Sr", "1a", 0.4059, 0, 0.1831], ["Sr", "1a", 0.5958, 0, 0.9075], ["Sr", "1a", 0.7476, 0, 0.4335], ["Ca", "1b", 0.2914, 0.5, 0.8809], ["Ca", "1b", 0.7374, 0.5, 0.1621], ["Ca", "1b", 0.7782, 0.5, 0.7204]], "relaxed_in": "r²SCAN", "starting_structure": "a calculated one from the Alexandria database"}, "values": {"sites": {"Ba1": {"Vzz_1e21_V_per_m2": 4.07, "asymmetry": 0.25, "Vzz_axis": "along b", "isotope": "137Ba", "quadrupole_coupling_size_MHz": 23.2, "highest_NQR_line_MHz": 11.7}, "Ba2": {"Vzz_1e21_V_per_m2": 3.55, "asymmetry": 0.64, "Vzz_axis": "along b", "isotope": "137Ba", "quadrupole_coupling_size_MHz": 20.2, "highest_NQR_line_MHz": 10.8}, "Ba3": {"Vzz_1e21_V_per_m2": 4.49, "asymmetry": 0.35, "Vzz_axis": "along b", "isotope": "137Ba", "quadrupole_coupling_size_MHz": 25.6, "highest_NQR_line_MHz": 13.1}, "Sr1": {"Vzz_1e21_V_per_m2": 1.36, "asymmetry": 0.25, "isotope": "87Sr", "quadrupole_coupling_size_MHz": 10.0, "highest_NQR_line_MHz": 1.66}, "Sr2": {"Vzz_1e21_V_per_m2": 1.64, "asymmetry": 0.87, "isotope": "87Sr", "quadrupole_coupling_size_MHz": 12.1, "highest_NQR_line_MHz": 1.89}, "Sr3": {"Vzz_1e21_V_per_m2": 1.49, "asymmetry": 0.39, "isotope": "87Sr", "quadrupole_coupling_size_MHz": 11.0, "highest_NQR_line_MHz": 1.8}, "Sr4": {"Vzz_1e21_V_per_m2": 1.83, "asymmetry": 0.74, "isotope": "87Sr", "quadrupole_coupling_size_MHz": 13.5, "highest_NQR_line_MHz": 2.15}, "Ca1": {"Vzz_1e21_V_per_m2": -1.13, "asymmetry": 0.7, "isotope": "43Ca", "quadrupole_coupling_size_MHz": 1.11, "highest_NQR_line_MHz": 0.226}, "Ca2": {"Vzz_1e21_V_per_m2": 0.76, "asymmetry": 0.18, "isotope": "43Ca", "quadrupole_coupling_size_MHz": 0.751, "highest_NQR_line_MHz": 0.16}, "Ca3": {"Vzz_1e21_V_per_m2": -1.06, "asymmetry": 0.35, "isotope": "43Ca", "quadrupole_coupling_size_MHz": 1.05, "highest_NQR_line_MHz": 0.222}}}, "ground_state": {"method": "r²SCAN", "program": "dft", "energy_above_hull_meV_per_atom": 52, "magnetic_order": "antiferromagnetic", "kind_of_order_is_decided_in_this_method": false}, "notes_on_the_results": {"notes": ["At Sr1, Sr2, Sr3, Sr4, Ca1, Ca2 and Ca3, a coarser mesh of k-points may change the gradient by up to a quarter, or by 0.04 × 10²¹ V/m² where it is small.", "Where the asymmetry is near 1, Vzz's sign and axis say little.", "The remaining notes are on the crystal's structure and ground state.", "The crystal's relaxation began in space group Amm2 with 10 atoms in the primitive cell, and didn't keep that symmetry.", "The magnetic order is undecided, since a start with parallel spins from this structure ends lower. DFT often gives a metal weak moments that the real one lacks, so this one's may not be real.", "Relaxed from the crystal's structure, a start with parallel spins ends as low or lower, so the magnetic order is in doubt."]}, "run_times": {"this_property": ["r²SCAN single point with electric field gradients, with its SCF unconverged, 4 runs (20 atoms, spin-polarised): from 24 min to 83 min (both of those: 180 k-points) on 16 vCPUs, summing to 2.9 h.", "r²SCAN single point with electric field gradients, 2 runs (20 atoms, spin-polarised): 57 min (100 k-points) and 62 min (180 k-points) on 32 vCPUs (Intel Xeon).", "Together these used 110 vCPU-hours."]}}